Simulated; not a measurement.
{"material": "amorphous In₅₅Sn₂₈Ga₁₇ oxide", "family": "amorphous oxide semiconductors", "design": {"base": "In", "second": "Sn", "second_percent": 28, "third": "Ga", "third_percent": 17, "fourth": null, "fourth_percent": 0}, "nominal_atomic_percent": {"Ga": 6.44, "In": 20.83, "O": 62.12, "Sn": 10.61}, "method": "One cell of this glass, which learned potentials quenched from the melt and DFT then relaxed. One cell's values scatter about the glass's. Springs kept the hot anions from pairing. So fast a quench leaves more disorder than a real glass has, and the composition may really crystallise or unmix. VASP then calculated the cells in r²SCAN+rVV10 at one k-point, without spin. A cell counts as relaxed if no force is over 0.15 eV/Å. A learned potential proposes how the ions follow a strain or a field, and directions in which it slides are pinned. That can leave one cell's modulus a fifth too high. The moduli are Voigt's averages, an upper bound. Neighbours are counted within 1.32 times the cation's usual distance to its three nearest anions, and their means are over the cations. The mean bond length averages each kind of bond's median. The formation energy is from the elements' crystals and molecules, whose runs had their own cutoff and k-meshes, with no correction. The electrons' responses are plain r²SCAN's. ε∞ is from our DFT code, by perturbation theory on a 3×3×3 mesh, with the cells as VASP had relaxed them. The ions' part of κ is VASP's, with Born charges from a finite field at one k-point. The spectrum is VASP's, of independent electrons on a 3×3×3 mesh, with the empty bands raised by HSE06's shift. Tauc's line is fitted where α is 30,000 to 200,000 per cm, and no gap is given where it ends well below the cells' lowest transitions. The index is at 633 nm, from our DFT code's ε∞, with that spectrum's dispersion.", "check_against_measurements": {"summary": "Against measurements on dense films and bulk glasses of oxides and oxynitrides, this method's mean error, and its root-mean-square error in a change, were: density 1% low and 5% (45 cases); Young's modulus 18% low and 21% (29 cases); index 1% high and 3% (34 cases); dielectric constant κ 3% low and 37% (76 cases); Tauc gap 13% low and 23% (31 cases, and 1 with no value). Over amorphous materials of all sorts, they were 1% high and 2% for 50 bond lengths, and 1% high and 13% for 53 coordination numbers. No formation energy or thermal conductivity was compared. Those cases had ε∞ from VASP's finite field at one k-point, so the index and κ with our DFT code's ε∞ haven't been compared with measurements.", "properties": {"density": {"bar": "met", "least_change_taken_as_resolved": "12%"}, "Young's modulus": {"bar": "missed, with an error in a change of 21% (23% among films), against a bar of 11% and 64% for predicting no change", "least_change_taken_as_resolved": "26%"}, "refractive index": {"bar": "missed, with an error in a change of 4.1% among films, against a bar of 3.5% and 19% for predicting no change", "least_change_taken_as_resolved": "7%"}, "dielectric constant κ": {"bar": "missed, with an error in a change of 37% (45% among films), against a bar of 15% and 90% for predicting no change", "least_change_taken_as_resolved": "57%"}, "mean bond length": {"bar": "missed, with an error in a change of 2.7% among films, against a bar of 2% and 22% for predicting no change", "least_change_taken_as_resolved": "4%"}, "mean coordination number": {"bar": "missed, with an error in a change of 13% (15% among films), against a bar of 10% and 69% for predicting no change", "least_change_taken_as_resolved": "17%"}}}, "atoms_in_the_cell": {"Ga": 7, "In": 21, "O": 62, "Sn": 10}, "density_g_per_cm3": 6.787, "youngs_modulus_gpa": 128.669, "mean_coordination": 5.711, "mean_bond_length_angstrom": 2.102, "formation_energy_ev_per_atom": -1.835, "static_dielectric_constant": 17.174, "refractive_index": 2.166, "bulk_modulus_gpa": 117.879, "shear_modulus_gpa": 48.809, "electronic_dielectric_constant": 4.434, "hse06_gap_between_levels_at_gamma_ev": 2.262, "failures": [], "structure_from_the_learned_potential": {"cubic_cell_side_angstrom": 10.746, "positions_angstrom": {"Ga": [[4.46, 4.013, 9.054], [0.7, 8.866, 0.925], [5.971, 10.113, 4.403], [9.753, 3.651, 10.643], [3.657, 4.671, 5.907], [8.884, 2.677, 7.593], [6.914, 2.23, 10.151]], "In": [[8.601, 1.618, 4.772], [4.045, 7.592, 5.009], [7.18, 5.57, 10.601], [8.533, 0.257, 1.838], [3.616, 9.937, 2.385], [9.239, 7.632, 5.437], [2.79, 1.851, 4.769], [7.998, 3.706, 2.429], [1.245, 3.254, 7.919], [9.507, 5.617, 7.968], [7.082, 4.83, 5.246], [1.608, 2.491, 1.882], [2.069, 7.033, 2.73], [9.081, 8.381, 9.712], [7.769, 10.572, 7.499], [1.61, 5.492, 10.472], [5.462, 1.779, 2.066], [6.722, 7.937, 2.267], [1.469, 7.093, 7.496], [5.5, 2.076, 6.514], [3.172, 1.384, 9.912]], "O": [[6.676, 3.482, 0.739], [3.664, 10.156, 9.39], [4.318, 0.497, 0.829], [2.06, 0.577, 2.964], [7.463, 9.574, 9.361], [4.722, 0.569, 3.649], [9.108, 3.789, 4.229], [0.037, 8.553, 2.675], [5.714, 0.197, 8.055], [5.003, 8.131, 8.408], [0.11, 6.269, 5.827], [10.471, 9.28, 5.556], [1.95, 3.822, 6.069], [6.834, 0.682, 0.506], [7.854, 1.673, 8.723], [5.922, 6.168, 1.468], [9.418, 1.051, 6.636], [0.745, 5.228, 8.588], [10.311, 2.656, 9.069], [10.237, 7.591, 8.162], [10.048, 9.96, 0.416], [5.127, 2.372, 9.571], [3.688, 1.047, 6.569], [4.361, 3.241, 4.876], [4.763, 3.985, 7.278], [2.096, 9.16, 7.155], [8.499, 4.338, 9.394], [2.471, 8.628, 1.186], [9.358, 1.922, 0.612], [8.959, 4.999, 1.168], [8.129, 6.081, 6.482], [1.461, 1.09, 0.347], [6.867, 0.564, 5.557], [7.732, 8.705, 6.509], [0.658, 3.95, 0.692], [5.009, 9.216, 5.866], [3.06, 6.373, 6.388], [6.282, 4.396, 3.411], [3.818, 3.164, 1.893], [8.362, 6.911, 3.61], [5.341, 8.591, 0.493], [0.439, 5.77, 3.112], [7.667, 6.828, 8.969], [7.338, 9.754, 3.075], [3.527, 5.842, 3.792], [3.235, 6.013, 1.08], [5.031, 8.548, 3.352], [2.384, 8.722, 3.997], [7.425, 1.801, 2.959], [10.104, 3.805, 6.746], [5.664, 6.343, 5.809], [1.437, 1.087, 8.371], [8.302, 7.597, 0.856], [9.886, 0.568, 3.409], [10.02, 10.216, 8.604], [2.725, 3.521, 9.479], [5.185, 5.557, 9.704], [0.208, 7.086, 0.472], [1.255, 3.11, 3.772], [7.401, 3.058, 6.329], [2.507, 7.058, 9.394], [1.194, 0.673, 5.429]], "Sn": [[0.521, 10.508, 7.044], [0.694, 10.096, 3.954], [9.694, 6.714, 2.09], [3.982, 9.957, 7.414], [4.603, 4.944, 2.365], [6.546, 7.329, 7.352], [5.666, 10.196, 10.05], [4.235, 7.271, 10.247], [10.573, 0.87, 9.962], [0.253, 4.478, 4.874]]}}, "structure_relaxed_by_dft": {"cubic_cell_side_angstrom": 10.751, "positions_angstrom": {"Ga": [[4.466, 4.028, 9.062], [0.705, 8.868, 0.919], [5.974, 10.117, 4.415], [9.762, 3.665, 10.647], [3.672, 4.688, 5.893], [8.893, 2.682, 7.604], [6.925, 2.231, 10.157]], "In": [[8.605, 1.621, 4.778], [4.04, 7.603, 5.012], [7.177, 5.572, 10.603], [8.538, 0.254, 1.843], [3.618, 9.938, 2.384], [9.242, 7.634, 5.437], [2.799, 1.85, 4.768], [8.009, 3.703, 2.425], [1.255, 3.262, 7.914], [9.504, 5.62, 7.968], [7.082, 4.824, 5.249], [1.61, 2.483, 1.884], [2.077, 7.02, 2.719], [9.081, 8.389, 9.715], [7.771, 10.574, 7.497], [1.622, 5.48, 10.471], [5.46, 1.782, 2.085], [6.727, 7.941, 2.274], [1.457, 7.097, 7.498], [5.502, 2.082, 6.53], [3.17, 1.384, 9.916]], "O": [[6.672, 3.493, 0.74], [3.666, 10.155, 9.402], [4.319, 0.505, 0.83], [2.051, 0.567, 2.947], [7.451, 9.558, 9.351], [4.712, 0.568, 3.659], [9.11, 3.793, 4.229], [0.025, 8.565, 2.671], [5.715, 0.211, 8.066], [5.002, 8.137, 8.41], [0.106, 6.272, 5.834], [10.48, 9.279, 5.561], [1.962, 3.835, 6.064], [6.847, 0.673, 0.51], [7.889, 1.645, 8.748], [5.942, 6.17, 1.477], [9.434, 1.051, 6.638], [0.731, 5.225, 8.6], [10.329, 2.666, 9.076], [10.234, 7.599, 8.163], [10.051, 9.97, 0.412], [5.133, 2.375, 9.566], [3.688, 1.049, 6.573], [4.382, 3.231, 4.881], [4.774, 4.005, 7.282], [2.093, 9.167, 7.173], [8.481, 4.321, 9.385], [2.485, 8.629, 1.168], [9.357, 1.933, 0.619], [8.961, 5.011, 1.163], [8.131, 6.082, 6.478], [1.455, 1.095, 0.337], [6.875, 0.573, 5.565], [7.724, 8.708, 6.504], [0.663, 3.954, 0.707], [5.012, 9.22, 5.876], [3.057, 6.39, 6.394], [6.29, 4.391, 3.407], [3.817, 3.166, 1.9], [8.36, 6.91, 3.61], [5.347, 8.596, 0.495], [0.432, 5.782, 3.13], [7.67, 6.823, 8.972], [7.344, 9.759, 3.084], [3.537, 5.831, 3.805], [3.244, 6.01, 1.083], [5.029, 8.546, 3.354], [2.379, 8.718, 3.99], [7.431, 1.798, 2.96], [10.115, 3.81, 6.741], [5.656, 6.338, 5.81], [1.441, 1.089, 8.372], [8.311, 7.618, 0.859], [9.887, 0.56, 3.417], [10.025, 10.22, 8.609], [2.725, 3.532, 9.49], [5.185, 5.581, 9.711], [0.222, 7.077, 0.482], [1.253, 3.109, 3.772], [7.404, 3.065, 6.356], [2.499, 7.057, 9.392], [1.206, 0.666, 5.427]], "Sn": [[0.521, 10.514, 7.044], [0.692, 10.098, 3.952], [9.698, 6.722, 2.093], [3.981, 9.97, 7.419], [4.614, 4.947, 2.362], [6.544, 7.328, 7.355], [5.673, 10.207, 10.06], [4.222, 7.299, 10.243], [10.568, 0.877, 9.963], [0.254, 4.479, 4.876]]}}, "run_times": ["r²SCAN response to a field in our DFT code, 4 runs (98 to 103 atoms): 25 to 34 s each on one H100."]}